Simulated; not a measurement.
{"material": "Ca on O-terminated diamond(111)", "family": "contacts to diamond", "design": {"semiconductor": "diamond", "face": "(111)", "contact": "Ca", "termination": "O"}, "name": "Ca on O-terminated diamond(111)", "semiconductor": "diamond", "semiconductor_face": "(111)", "contact": "Ca", "contact_structure": "fcc", "contact_space_group": "Fm-3m", "spin": "none, so any magnetic order is left out", "terminating_element": "O", "segregated_element": null, "method": "Periodic cells of alternating semiconductor and contact, each with two interfaces and its own orientation of the contact, which takes the strain. The learned potential PET-MAD chose each cell's endings and arrangement. Our DFT code then relaxed all but the semiconductor's middle in r²SCAN (PAW, 480 eV). A barrier joins r²SCAN's Fermi level to the bulk's HSE06 band edges through the electrostatic potential in that middle, with spin–orbit coupling in the valence edge. It and the interface energy are means of the cell's two interfaces. The interface energy is against the bulk semiconductor and the strained contact, whose strain energy is the learned potential's, at the chemical potentials given, which are in the middle of any range that is left free, and against the pure element for any added atoms. That with no reservoir has each cell at the potentials that favour it least, of those that the two crystals allow. A relaxation has settled once its forces are under 0.12 eV/Å and the next step promises under 0.03 eV, or once they are under 0.35 eV/Å and two steps have gained under 0.03 eV.", "check_against_measurements": {"summary": "This method failed its comparison with measurements on such contacts. Against published hole barriers of 38 contacts on bare or terminated diamond, it was 0.62 eV off (root mean square), and 0.31 eV too high on average. The difference between two contacts or terminations was 0.66 eV off, which ties with the 0.67 eV of predicting none. Compounds and interface energies are unchecked. That comparison came before terminated faces were made to keep their order, and a rerun of most of those cases was no better. The calculated gap is 5.30 eV, against a measured 5.47 (as quoted by Baumann and Nemanich, Journal of Applied Physics 83, 2072, 1998). So these values are this method's, and aren't known to be a real contact's.", "properties": {}}, "notes": ["the interface energy includes the added atoms' binding, against their own gas or crystal, so it can be negative", "every interface is clean and at 0 K; the search lets the outer 3 to 4 Å of each crystal mix, which for a reactive metal can take up most or all of the contact, as that may be only 11 Å thick", "the search is short and can miss the lowest arrangement, and the barriers have no image lowering or band bending", "the k-mesh is shifted to leave out the zone's centre, so states at a band's very edge aren't sampled; a negative barrier means that the Fermi level lies in the band, and its size is rough", "VASP supplied the band edges' small steps from the k-mesh to the true extrema, and the spin–orbit shift", "each face has one terminating atom for each of its outer atoms, and the search favoured arrangements that keep that layer on it under the contact"], "electron_barrier_eV": 4.19, "hole_barrier_eV": 1.1, "hse06_band_gap_eV": 5.3, "interface_energy_J_per_m2": -5.16, "interface_energy_with_no_reservoir_J_per_m2": -5.16, "values_are": "means over the cells", "cells_without_a_result": 0, "barrier_standard_error_eV": 0.3, "barrier_standard_error_is": "from the 0.52 eV by which such a contact's cells usually scatter", "chemical_potentials_against_the_elements_eV": {"C": 0.0, "Ca": 0.0}, "cells": [{"contact_face": "(111)", "contact_strains_percent": [-4.1, -4.1], "area_angstrom2": 49.4, "formula": "C198Ca20O18", "electron_barrier_eV": 4.2, "hole_barrier_eV": 1.1, "interface_energy_J_per_m2": -5.22, "k_mesh": [4, 4, 1], "largest_force_eV_per_angstrom": 0.176, "relaxation_settled": true, "thickest_mixed_layer_angstrom": 0.0, "contact_atoms": 20, "contact_atoms_over_3.6_angstrom_from_the_semiconductors": 12, "structure_from_the_learned_potential": {"lattice_angstrom": [[7.553, 0.0, 0.0], [-3.777, 6.541, 0.0], [-3.162, 1.779, 40.387]], "species": ["Ca", "Ca", "Ca", "Ca", "O", "O", "O", "O", "O", "O", "O", "O", "O", "C", "C", "C", "C", "C", "C", "C", "C", "C", "C", "C", "C", "C", "C", "C", "C", "C", "C", "C", "C", "C", "C", "C", "C", "C", "C", "C", "C", "C", "C", "C", "C", "C", "C", "C", "C", "C", "C", "C", "C", "C", "C", "C", "C", "C", "C", "C", "C", "C", "C", "C", "C", "C", "C", "C", "C", "C", "C", "C", "C", "C", "C", "C", "C", "C", "C", "C", "C", "C", "C", "C", "C", "C", "C", "C", "C", "C", "C", "C", "C", "C", "C", "C", "C", "C", "C", "C", "C", "C", "C", "C", "C", "C", "C", "C", "C", "C", "C", "C", "C", "C", "C", "C", "C", "C", "C", "C", "C", "C", "C", "C", "C", "C", "C", "C", "C", "C", "C", "C", "C", "C", "C", "C", "C", "C", "C", "C", "C", "C", "C", "C", "C", "C", "C", "C", "C", "C", "C", "C", "C", "C", "C", "C", "C", "C", "C", "C", "C", "C", "C", "C", "C", "C", "C", "C", "C", "C", "C", "C", "C", "C", "C", "C", "C", "C", "C", "C", "C", "C", "C", "C", "C", "C", "C", "C", "C", "C", "C", "C", "C", "C", "C", "C", "C", "C", "C", "C", "C", "C", "C", "C", "C", "C", "C", "C", "C", "C", "C", "O", "O", "O", "O", "O", "O", "O", "O", "O", "Ca", "Ca", "Ca", "Ca", "Ca", "Ca", "Ca", "Ca", "Ca", "Ca", "Ca", "Ca", "Ca", "Ca", "Ca", "Ca"], "cartesian_positions_angstrom": [[-1.638, 4.875, -13.354], [1.628, 4.851, -13.354], [3.794, 1.16, -13.356], [0.002, 1.45, -13.335], [-0.002, 4.351, -11.984], [1.272, 6.543, -11.986], [2.511, 0.007, -11.986], [3.78, 6.462, -11.921], [1.326, 2.223, -11.922], [6.227, 2.22, -11.923], [2.629, 4.3, -11.79], [4.927, 4.299, -11.79], [3.773, 2.304, -11.792], [0.0, 4.358, -10.607], [5.041, 0.003, -10.608], [2.515, 0.004, -10.608], [-3.775, 6.523, -10.577], [1.276, 2.192, -10.578], [6.28, 2.191, -10.579], [2.542, 4.349, -10.482], [3.777, 2.207, -10.484], [5.014, 4.349, -10.483], [6.29, 0.726, -10.043], [0.001, 2.915, -10.042], [1.254, 5.092, -10.031], [1.264, 0.725, -10.042], [3.777, 0.721, -10.032], [-1.253, 5.092, -10.031], [2.516, 2.906, -9.946], [3.778, 5.091, -9.946], [5.038, 2.907, -9.947], [0.0, 2.911, -8.498], [6.292, 0.726, -8.499], [1.253, 5.092, -8.49], [3.777, 0.72, -8.49], [1.262, 0.727, -8.498], [-1.252, 5.092, -8.49], [2.514, 2.905, -8.449], [3.779, 5.094, -8.449], [5.041, 2.905, -8.45], [0.0, 1.454, -7.982], [0.0, 5.815, -7.962], [-2.511, 5.819, -7.958], [1.254, 3.637, -7.959], [2.514, 5.818, -7.96], [2.518, 1.448, -7.959], [5.036, 1.448, -7.959], [-1.253, 3.638, -7.96], [3.778, 3.635, -7.936], [0.0, 1.454, -6.432], [-2.513, 5.818, -6.42], [0.0, 5.815, -6.419], [2.518, 1.448, -6.421], [1.254, 3.637, -6.42], [2.514, 5.817, -6.422], [5.036, 1.449, -6.42], [-1.254, 3.636, -6.421], [3.777, 3.634, -6.41], [-1.257, 2.18, -5.91], [7.553, 0.002, -5.911], [1.258, 2.18, -5.912], [-2.515, 4.362, -5.904], [2.516, 4.363, -5.904], [3.777, 2.177, -5.904], [-1.257, 6.541, -5.902], [5.035, -0.0, -5.904], [-0.0, 4.362, -5.903], [-1.259, 2.18, -4.366], [1.258, 2.18, -4.369], [-0.001, 0.002, -4.368], [-2.516, 4.361, -4.365], [1.259, 6.541, -4.365], [2.517, -0.001, -4.363], [2.516, 4.361, -4.365], [3.776, 2.18, -4.364], [-0.001, 4.363, -4.364], [5.035, 2.908, -3.852], [3.777, 5.088, -3.854], [6.294, 0.727, -3.852], [0.0, 2.908, -3.853], [-1.259, 5.088, -3.849], [1.258, 0.728, -3.853], [2.516, 2.907, -3.852], [1.258, 5.088, -3.85], [3.777, 0.727, -3.851], [5.036, 2.907, -2.313], [3.777, 5.088, -2.313], [6.294, 0.727, -2.313], [0.0, 2.907, -2.313], [-1.259, 5.088, -2.313], [1.259, 0.727, -2.313], [2.518, 2.907, -2.313], [1.259, 5.088, -2.313], [3.777, 0.727, -2.313], [-1.259, 3.634, -1.799], [-2.518, 5.814, -1.799], [0.0, 1.454, -1.799], [1.259, 3.634, -1.799], [0.0, 5.814, -1.799], [2.518, 1.454, -1.799], [3.777, 3.634, -1.799], [2.518, 5.814, -1.799], [5.036, 1.454, -1.799], [-1.259, 3.634, -0.257], [-2.518, 5.814, -0.257], [0.0, 1.454, -0.257], [1.259, 3.634, -0.257], [0.0, 5.814, -0.257], [2.518, 1.454, -0.257], [3.777, 3.634, -0.257], [2.518, 5.814, -0.257], [5.036, 1.454, -0.257], [0.0, 4.361, 0.257], [-1.259, 6.541, 0.257], [1.259, 2.18, 0.257], [2.518, 4.361, 0.257], [1.259, 6.541, 0.257], [3.777, 2.18, 0.257], [5.036, 4.361, 0.257], [0.0, 0.0, 0.257], [-1.259, 2.18, 0.257], [0.0, 4.361, 1.799], [-1.259, 6.541, 1.799], [1.259, 2.18, 1.799], [2.518, 4.361, 1.799], [1.259, 6.541, 1.799], [3.777, 2.18, 1.799], [5.036, 4.361, 1.799], [0.0, 0.0, 1.799], [-1.259, 2.18, 1.799], [1.259, 5.088, 2.313], [3.777, 0.727, 2.313], [2.518, 2.907, 2.313], [3.777, 5.088, 2.313], [6.294, 0.727, 2.313], [5.036, 2.907, 2.313], [-1.259, 5.088, 2.313], [1.259, 0.727, 2.313], [0.0, 2.907, 2.313], [1.259, 5.088, 3.85], [3.776, 0.728, 3.853], [2.518, 2.909, 3.849], [3.777, 5.089, 3.85], [6.294, 0.728, 3.853], [5.036, 2.909, 3.852], [-1.26, 5.087, 3.852], [1.257, 0.728, 3.853], [0.0, 2.909, 3.853], [0.001, 5.814, 4.363], [3.776, 3.636, 4.363], [2.517, 1.456, 4.364], [5.036, 1.455, 4.366], [-2.519, 5.815, 4.366], [-1.259, 3.634, 4.369], [1.26, 3.635, 4.364], [2.517, 5.814, 4.363], [-0.002, 1.456, 4.368], [0.001, 5.815, 5.902], [2.516, 1.456, 5.903], [3.775, 3.637, 5.901], [5.036, 1.456, 5.91], [-2.52, 5.815, 5.905], [1.259, 3.636, 5.903], [2.517, 5.814, 5.902], [-1.259, 3.634, 5.912], [-0.002, 1.457, 5.911], [2.518, 0.001, 6.411], [2.517, 4.362, 6.421], [5.03, 4.359, 6.421], [5.039, -0.002, 6.419], [0.004, 4.361, 6.42], [3.771, 6.54, 6.42], [3.776, 2.187, 6.418], [1.258, 2.187, 6.42], [6.293, 2.182, 6.433], [2.519, 0.001, 7.936], [5.03, 4.358, 7.96], [1.266, 6.54, 7.957], [2.518, 4.362, 7.963], [0.005, 4.359, 7.959], [3.77, 6.54, 7.959], [3.777, 2.188, 7.957], [1.26, 2.188, 7.96], [6.294, 2.182, 7.982], [-1.259, 5.083, 8.45], [1.254, 0.73, 8.449], [3.784, 0.731, 8.447], [1.266, 5.085, 8.489], [3.77, 5.084, 8.49], [2.519, 2.916, 8.491], [6.294, 0.725, 8.5], [5.032, 2.909, 8.499], [0.003, 2.91, 8.498], [-1.26, 5.087, 9.948], [1.257, 0.73, 9.947], [3.778, 0.73, 9.946], [3.77, 5.088, 10.032], [1.264, 5.086, 10.031], [2.519, 2.916, 10.033], [5.03, 2.911, 10.045], [6.294, 0.724, 10.045], [0.005, 2.912, 10.043], [-2.497, 5.828, 10.482], [-0.023, 5.829, 10.481], [2.517, 1.429, 10.483], [0.018, 1.446, 10.579], [5.017, 1.445, 10.58], [-1.26, 3.654, 10.578], [3.781, 3.635, 10.605], [2.516, 5.821, 10.605], [1.256, 3.633, 10.606], [-2.408, 5.878, 11.791], [-0.108, 5.877, 11.789], [2.517, 1.324, 11.791], [0.072, 1.412, 11.925], [4.963, 1.414, 11.926], [-1.26, 3.716, 11.925], [3.785, 3.629, 11.986], [2.518, 5.827, 11.986], [1.251, 3.626, 11.987], [-1.257, 2.181, 13.331], [4.151, 5.305, 13.349], [2.524, 2.476, 13.348], [0.884, 5.304, 13.348], [6.286, 0.008, 17.003], [4.396, 3.288, 17.017], [2.513, 0.014, 16.904], [0.628, 3.292, 17.01], [4.388, 1.08, 20.206], [2.5, 4.366, 20.246], [0.625, 1.086, 20.177], [-1.264, 4.372, 20.215], [2.498, 2.158, 23.409], [0.614, 5.433, 23.524], [-1.269, 2.161, 23.395], [-3.16, 5.442, 23.412]]}, "structure_relaxed_in_r2scan": {"lattice_angstrom": [[7.553, 0.0, 0.0], [-3.777, 6.541, 0.0], [-3.202, 1.821, 40.473]], "species": ["Ca", "Ca", "Ca", "Ca", "O", "O", "O", "O", "O", "O", "O", "O", "O", "C", "C", "C", "C", "C", "C", "C", "C", "C", "C", "C", "C", "C", "C", "C", "C", "C", "C", "C", "C", "C", "C", "C", "C", "C", "C", "C", "C", "C", "C", "C", "C", "C", "C", "C", "C", "C", "C", "C", "C", "C", "C", "C", "C", "C", "C", "C", "C", "C", "C", "C", "C", "C", "C", "C", "C", "C", "C", "C", "C", "C", "C", "C", "C", "C", "C", "C", "C", "C", "C", "C", "C", "C", "C", "C", "C", "C", "C", "C", "C", "C", "C", "C", "C", "C", "C", "C", "C", "C", "C", "C", "C", "C", "C", "C", "C", "C", "C", "C", "C", "C", "C", "C", "C", "C", "C", "C", "C", "C", "C", "C", "C", "C", "C", "C", "C", "C", "C", "C", "C", "C", "C", "C", "C", "C", "C", "C", "C", "C", "C", "C", "C", "C", "C", "C", "C", "C", "C", "C", "C", "C", "C", "C", "C", "C", "C", "C", "C", "C", "C", "C", "C", "C", "C", "C", "C", "C", "C", "C", "C", "C", "C", "C", "C", "C", "C", "C", "C", "C", "C", "C", "C", "C", "C", "C", "C", "C", "C", "C", "C", "C", "C", "C", "C", "C", "C", "C", "C", "C", "C", "C", "C", "C", "C", "C", "C", "C", "C", "O", "O", "O", "O", "O", "O", "O", "O", "O", "Ca", "Ca", "Ca", "Ca", "Ca", "Ca", "Ca", "Ca", "Ca", "Ca", "Ca", "Ca", "Ca", "Ca", "Ca", "Ca"], "cartesian_positions_angstrom": [[-1.674, 4.887, -13.415], [1.644, 4.847, -13.412], [3.778, 1.188, -13.416], [-0.007, 1.459, -13.367], [-0.008, 4.362, -11.992], [1.26, 6.544, -11.992], [2.514, 0.007, -11.99], [3.778, 6.475, -11.931], [1.316, 2.217, -11.931], [6.22, 2.22, -11.929], [2.616, 4.31, -11.81], [4.94, 4.315, -11.81], [3.765, 2.287, -11.81], [0.008, 4.354, -10.628], [5.047, -0.006, -10.628], [2.525, -0.002, -10.625], [-3.765, 6.518, -10.597], [1.284, 2.185, -10.597], [6.285, 2.186, -10.597], [2.553, 4.342, -10.512], [3.787, 2.193, -10.514], [5.031, 4.345, -10.514], [6.29, 0.724, -10.047], [-0.0, 2.913, -10.046], [1.254, 5.09, -10.036], [1.265, 0.725, -10.046], [3.778, 0.717, -10.034], [-1.25, 5.093, -10.035], [2.514, 2.903, -9.958], [3.779, 5.094, -9.958], [5.037, 2.907, -9.958], [0.001, 2.911, -8.5], [6.292, 0.724, -8.501], [1.254, 5.091, -8.492], [3.777, 0.721, -8.492], [1.261, 0.726, -8.501], [-1.254, 5.091, -8.492], [2.514, 2.903, -8.457], [3.779, 5.093, -8.457], [5.038, 2.906, -8.459], [-0.001, 1.454, -7.983], [-0.001, 5.815, -7.966], [-2.512, 5.819, -7.962], [1.255, 3.636, -7.961], [2.514, 5.816, -7.961], [2.516, 1.447, -7.962], [5.036, 1.449, -7.963], [-1.255, 3.635, -7.963], [3.776, 3.634, -7.941], [-0.001, 1.453, -6.434], [-2.515, 5.818, -6.424], [-0.002, 5.815, -6.422], [2.516, 1.448, -6.424], [1.254, 3.635, -6.422], [2.514, 5.817, -6.422], [5.034, 1.448, -6.423], [-1.256, 3.636, -6.423], [3.775, 3.634, -6.414], [-1.258, 2.179, -5.915], [7.553, 0.002, -5.915], [1.257, 2.178, -5.915], [-2.517, 4.363, -5.908], [2.515, 4.362, -5.908], [3.774, 2.178, -5.907], [-1.26, 6.541, -5.905], [5.034, -0.002, -5.905], [-0.0, 4.362, -5.905], [-1.258, 2.18, -4.371], [1.257, 2.179, -4.372], [-0.0, 0.0, -4.372], [-2.517, 4.362, -4.367], [1.258, 6.54, -4.366], [2.517, -0.0, -4.365], [2.515, 4.362, -4.368], [3.776, 2.178, -4.366], [-0.0, 4.36, -4.366], [5.035, 2.907, -3.855], [3.775, 5.088, -3.855], [6.294, 0.726, -3.856], [-0.0, 2.906, -3.855], [-1.258, 5.088, -3.853], [1.257, 0.727, -3.855], [2.516, 2.907, -3.856], [1.258, 5.087, -3.853], [3.777, 0.725, -3.852], [5.036, 2.907, -2.313], [3.777, 5.088, -2.313], [6.294, 0.727, -2.313], [0.0, 2.907, -2.313], [-1.259, 5.088, -2.313], [1.259, 0.727, -2.313], [2.518, 2.907, -2.313], [1.259, 5.088, -2.313], [3.777, 0.727, -2.313], [-1.259, 3.634, -1.799], [-2.518, 5.814, -1.799], [0.0, 1.454, -1.799], [1.259, 3.634, -1.799], [0.0, 5.814, -1.799], [2.518, 1.454, -1.799], [3.777, 3.634, -1.799], [2.518, 5.814, -1.799], [5.036, 1.454, -1.799], [-1.259, 3.634, -0.257], [-2.518, 5.814, -0.257], [0.0, 1.454, -0.257], [1.259, 3.634, -0.257], [0.0, 5.814, -0.257], [2.518, 1.454, -0.257], [3.777, 3.634, -0.257], [2.518, 5.814, -0.257], [5.036, 1.454, -0.257], [0.0, 4.361, 0.257], [-1.259, 6.541, 0.257], [1.259, 2.18, 0.257], [2.518, 4.361, 0.257], [1.259, 6.541, 0.257], [3.777, 2.18, 0.257], [5.036, 4.361, 0.257], [0.0, 0.0, 0.257], [-1.259, 2.18, 0.257], [0.0, 4.361, 1.799], [-1.259, 6.541, 1.799], [1.259, 2.18, 1.799], [2.518, 4.361, 1.799], [1.259, 6.541, 1.799], [3.777, 2.18, 1.799], [5.036, 4.361, 1.799], [0.0, 0.0, 1.799], [-1.259, 2.18, 1.799], [1.259, 5.088, 2.313], [3.777, 0.727, 2.313], [2.518, 2.907, 2.313], [3.777, 5.088, 2.313], [6.294, 0.727, 2.313], [5.036, 2.907, 2.313], [-1.259, 5.088, 2.313], [1.259, 0.727, 2.313], [0.0, 2.907, 2.313], [1.258, 5.087, 3.852], [3.776, 0.726, 3.855], [2.517, 2.907, 3.853], [3.776, 5.088, 3.852], [6.294, 0.727, 3.856], [5.035, 2.907, 3.856], [-1.259, 5.086, 3.855], [1.257, 0.727, 3.854], [0.0, 2.908, 3.856], [0.001, 5.813, 4.367], [3.774, 3.635, 4.366], [2.517, 1.455, 4.368], [5.035, 1.454, 4.372], [-2.52, 5.813, 4.367], [-1.259, 3.632, 4.373], [1.26, 3.635, 4.366], [2.517, 5.813, 4.364], [-0.001, 1.454, 4.372], [0.001, 5.811, 5.907], [2.517, 1.455, 5.909], [3.777, 3.633, 5.906], [5.038, 1.456, 5.915], [-2.519, 5.812, 5.908], [1.258, 3.632, 5.905], [2.518, 5.814, 5.903], [-1.26, 3.63, 5.916], [-0.002, 1.454, 5.914], [2.518, -0.001, 6.416], [2.517, 4.36, 6.42], [5.033, 4.357, 6.423], [5.039, -0.001, 6.419], [0.002, 4.356, 6.423], [3.773, 6.539, 6.422], [3.777, 2.183, 6.424], [1.258, 2.184, 6.427], [6.295, 2.179, 6.435], [2.519, -0.001, 7.942], [5.03, 4.355, 7.962], [1.264, 6.538, 7.96], [2.519, 4.359, 7.963], [0.004, 4.357, 7.964], [3.771, 6.54, 7.962], [3.778, 2.186, 7.962], [1.256, 2.183, 7.967], [6.297, 2.179, 7.984], [-1.261, 5.082, 8.456], [1.255, 0.726, 8.457], [3.781, 0.73, 8.457], [1.265, 5.084, 8.494], [3.771, 5.085, 8.491], [2.517, 2.912, 8.492], [6.294, 0.722, 8.501], [5.035, 2.907, 8.499], [0.003, 2.909, 8.504], [-1.261, 5.08, 9.958], [1.258, 0.726, 9.956], [3.782, 0.73, 9.96], [3.77, 5.082, 10.033], [1.265, 5.083, 10.038], [2.517, 2.914, 10.034], [5.032, 2.908, 10.045], [6.295, 0.719, 10.046], [0.008, 2.908, 10.049], [-2.511, 5.83, 10.514], [-0.034, 5.832, 10.514], [2.506, 1.438, 10.514], [0.01, 1.445, 10.596], [5.011, 1.448, 10.598], [-1.267, 3.656, 10.597], [3.771, 3.636, 10.622], [2.51, 5.82, 10.628], [1.25, 3.636, 10.63], [-2.419, 5.858, 11.81], [-0.092, 5.868, 11.812], [2.527, 1.346, 11.81], [0.075, 1.409, 11.928], [4.978, 1.416, 11.932], [-1.254, 3.701, 11.931], [3.782, 3.63, 11.988], [2.522, 5.814, 11.992], [1.262, 3.627, 11.994], [-1.247, 2.173, 13.367], [4.185, 5.302, 13.414], [2.543, 2.444, 13.416], [0.868, 5.308, 13.413], [6.35, -0.036, 17.006], [4.461, 3.248, 17.016], [2.582, -0.028, 16.942], [0.696, 3.252, 17.005], [4.403, 1.089, 20.236], [2.516, 4.37, 20.268], [0.636, 1.094, 20.202], [-1.252, 4.376, 20.24], [2.429, 2.178, 23.456], [0.542, 5.461, 23.545], [-1.336, 2.187, 23.45], [-3.228, 5.469, 23.456]]}}, {"contact_face": "(111)", "contact_strains_percent": [-2.3, -2.3], "area_angstrom2": 38.4, "formula": "C154Ca15O14", "electron_barrier_eV": 4.19, "hole_barrier_eV": 1.1, "interface_energy_J_per_m2": -5.14, "k_mesh": [6, 6, 1], "largest_force_eV_per_angstrom": 0.085, "relaxation_settled": true, "thickest_mixed_layer_angstrom": 0.0, "contact_atoms": 15, "contact_atoms_over_3.6_angstrom_from_the_semiconductors": 9, "structure_from_the_learned_potential": {"lattice_angstrom": [[-1.259, 6.541, 0.0], [-5.035, -4.361, 0.0], [0.881, 0.896, 40.301]], "species": ["Ca", "Ca", "Ca", "O", "O", "O", "O", "O", "O", "O", "C", "C", "C", "C", "C", "C", "C", "C", "C", "C", "C", "C", "C", "C", "C", "C", "C", "C", "C", "C", "C", "C", "C", "C", "C", "C", "C", "C", "C", "C", "C", "C", "C", "C", "C", "C", "C", "C", "C", "C", "C", "C", "C", "C", "C", "C", "C", "C", "C", "C", "C", "C", "C", "C", "C", "C", "C", "C", "C", "C", "C", "C", "C", "C", "C", "C", "C", "C", "C", "C", "C", "C", "C", "C", "C", "C", "C", "C", "C", "C", "C", "C", "C", "C", "C", "C", "C", "C", "C", "C", "C", "C", "C", "C", "C", "C", "C", "C", "C", "C", "C", "C", "C", "C", "C", "C", "C", "C", "C", "C", "C", "C", "C", "C", "C", "C", "C", "C", "C", "C", "C", "C", "C", "C", "C", "C", "C", "C", "C", "C", "C", "C", "C", "C", "C", "C", "C", "C", "C", "C", "C", "C", "C", "C", "C", "C", "C", "C", "C", "C", "C", "C", "C", "C", "O", "O", "O", "O", "O", "O", "O", "Ca", "Ca", "Ca", "Ca", "Ca", "Ca", "Ca", "Ca", "Ca", "Ca", "Ca", "Ca"], "cartesian_positions_angstrom": [[-4.112, 3.613, -13.339], [-0.971, 4.787, -13.344], [-1.628, 0.966, -13.33], [-0.004, 0.01, -12.017], [-2.565, 4.361, -11.945], [-3.736, 2.102, -11.931], [-1.233, 2.322, -11.88], [-2.557, -0.076, -11.868], [-3.886, -2.146, -11.836], [-4.895, -0.041, -11.809], [-5.033, -4.355, -10.627], [-3.761, 2.158, -10.579], [-2.528, 4.362, -10.579], [-2.52, -0.018, -10.543], [-1.255, 2.218, -10.545], [-3.8, -2.178, -10.52], [-5.004, -0.007, -10.5], [-1.262, 5.095, -10.04], [-1.249, 0.732, -10.037], [-5.037, 2.893, -10.033], [-2.521, 2.914, -10.013], [-2.519, -1.459, -9.99], [-3.764, 0.726, -9.971], [-5.036, -1.452, -9.948], [-1.263, 5.094, -8.494], [-5.037, 2.897, -8.491], [-1.251, 0.728, -8.492], [-2.521, 2.91, -8.483], [-2.515, -1.458, -8.472], [-3.767, 0.729, -8.463], [-5.037, -1.454, -8.452], [-1.256, -0.725, -7.964], [-5.036, 1.452, -7.963], [-2.512, 1.455, -7.959], [-3.778, 3.63, -7.961], [-1.263, 3.639, -7.959], [-5.032, -2.913, -7.957], [-3.773, -0.728, -7.945], [-5.036, 1.454, -6.421], [-1.261, 3.639, -6.421], [-2.512, 1.455, -6.421], [-1.257, -0.725, -6.422], [-3.779, 3.631, -6.421], [-5.035, -2.911, -6.419], [-3.774, -0.726, -6.414], [-5.036, 0.001, -5.905], [-1.258, 2.182, -5.907], [-3.774, 2.18, -5.907], [-2.514, 0.001, -5.906], [0.0, -0.001, -5.903], [-2.519, 4.361, -5.906], [-3.777, -2.182, -5.904], [-1.257, 2.182, -4.367], [-5.035, 0.001, -4.365], [-2.515, 0.0, -4.367], [-6.293, 2.181, -4.363], [-3.775, 2.179, -4.366], [-2.518, 4.361, -4.364], [-3.776, -2.18, -4.364], [-5.036, -1.452, -3.851], [-1.258, 5.088, -3.851], [-3.774, 0.725, -3.852], [-5.033, 2.907, -3.851], [-1.258, 0.728, -3.852], [-2.516, 2.906, -3.852], [-2.517, -1.453, -3.85], [-5.036, -1.454, -2.313], [-1.259, 5.088, -2.313], [-3.777, 0.727, -2.313], [-5.036, 2.907, -2.313], [-1.259, 0.727, -2.313], [-2.518, 2.907, -2.313], [-2.518, -1.454, -2.313], [-3.777, -0.727, -1.799], [-5.036, 1.454, -1.799], [-2.518, 1.454, -1.799], [-3.777, 3.634, -1.799], [-5.036, -2.907, -1.799], [-1.259, 3.634, -1.799], [-1.259, -0.727, -1.799], [-3.777, -0.727, -0.257], [-5.036, 1.454, -0.257], [-2.518, 1.454, -0.257], [-3.777, 3.634, -0.257], [-5.036, -2.907, -0.257], [-1.259, 3.634, -0.257], [-1.259, -0.727, -0.257], [-2.518, 0.0, 0.257], [-3.777, 2.18, 0.257], [-1.259, 2.18, 0.257], [-2.518, 4.361, 0.257], [-3.777, -2.18, 0.257], [-5.036, 0.0, 0.257], [-1.259, 6.541, 0.257], [-2.518, 0.0, 1.799], [-3.777, 2.18, 1.799], [-1.259, 2.18, 1.799], [-2.518, 4.361, 1.799], [-3.777, -2.18, 1.799], [-5.036, 0.0, 1.799], [-1.259, 6.541, 1.799], [-1.259, 0.727, 2.313], [-2.518, 2.907, 2.313], [-5.036, -1.454, 2.313], [-1.259, 5.088, 2.313], [-2.518, -1.454, 2.313], [-3.777, 0.727, 2.313], [-5.036, 2.907, 2.313], [-1.261, 0.729, 3.852], [-2.519, 2.91, 3.851], [-5.037, -1.452, 3.851], [-1.26, 5.091, 3.851], [-2.52, -1.452, 3.851], [-3.778, 0.728, 3.852], [-5.037, 2.909, 3.852], [-2.519, 1.458, 4.365], [-1.259, 3.637, 4.363], [-1.261, -0.726, 4.364], [-3.779, -0.726, 4.365], [-5.038, -2.906, 4.366], [-5.036, 1.455, 4.365], [-3.778, 3.637, 4.365], [-1.26, 3.637, 5.903], [-2.519, 1.458, 5.904], [-1.26, -0.726, 5.904], [-5.036, 1.456, 5.907], [-3.778, 3.636, 5.905], [-3.779, -0.726, 5.904], [-5.039, -2.908, 5.906], [-2.519, 0.004, 6.414], [-3.783, -2.182, 6.419], [-1.261, 2.185, 6.42], [-6.295, 2.178, 6.421], [-2.517, 4.36, 6.418], [-3.777, 2.186, 6.42], [-5.037, 0.0, 6.421], [-2.519, 0.003, 7.946], [-3.785, -2.182, 7.956], [-2.516, 4.36, 7.956], [-1.261, 2.183, 7.963], [-3.777, 2.187, 7.959], [-6.295, 2.176, 7.962], [-5.038, -0.001, 7.961], [-2.522, -1.455, 8.451], [-3.777, 0.736, 8.463], [-1.257, 0.726, 8.471], [-5.042, 2.906, 8.48], [-1.255, 5.081, 8.491], [-2.517, 2.913, 8.491], [-5.044, -1.454, 8.491], [-2.525, -1.454, 9.948], [-3.772, 0.738, 9.972], [-1.257, 0.722, 9.991], [-5.046, 2.908, 10.012], [-1.251, 5.079, 10.034], [-2.52, 2.918, 10.037], [-5.046, -1.456, 10.038], [-3.76, -0.703, 10.496], [-1.279, -0.748, 10.52], [-3.811, 3.655, 10.544], [-2.505, 1.441, 10.543], [-5.045, -2.919, 10.577], [-5.012, 1.456, 10.577], [-1.265, 3.635, 10.621], [-3.674, -0.624, 11.806], [-1.351, -0.806, 11.837], [-2.469, 1.375, 11.87], [-3.89, 3.727, 11.88], [-4.948, 1.448, 11.931], [-5.062, -2.953, 11.946], [-1.274, 3.634, 12.015], [-2.915, 2.707, 13.325], [-4.64, -1.353, 13.335], [-1.411, 6.241, 13.332], [-4.636, 1.116, 16.942], [-2.121, -1.782, 16.902], [-0.858, 1.847, 16.988], [-1.295, 4.028, 20.169], [-3.801, -3.23, 20.17], [-2.566, 0.388, 20.172], [-2.994, 2.579, 23.394], [-0.474, -0.33, 23.343], [-4.247, -1.051, 23.442]]}, "structure_relaxed_in_r2scan": {"lattice_angstrom": [[-1.259, 6.541, 0.0], [-5.035, -4.361, 0.0], [0.875, 0.908, 40.354]], "species": ["Ca", "Ca", "Ca", "O", "O", "O", "O", "O", "O", "O", "C", "C", "C", "C", "C", "C", "C", "C", "C", "C", "C", "C", "C", "C", "C", "C", "C", "C", "C", "C", "C", "C", "C", "C", "C", "C", "C", "C", "C", "C", "C", "C", "C", "C", "C", "C", "C", "C", "C", "C", "C", "C", "C", "C", "C", "C", "C", "C", "C", "C", "C", "C", "C", "C", "C", "C", "C", "C", "C", "C", "C", "C", "C", "C", "C", "C", "C", "C", "C", "C", "C", "C", "C", "C", "C", "C", "C", "C", "C", "C", "C", "C", "C", "C", "C", "C", "C", "C", "C", "C", "C", "C", "C", "C", "C", "C", "C", "C", "C", "C", "C", "C", "C", "C", "C", "C", "C", "C", "C", "C", "C", "C", "C", "C", "C", "C", "C", "C", "C", "C", "C", "C", "C", "C", "C", "C", "C", "C", "C", "C", "C", "C", "C", "C", "C", "C", "C", "C", "C", "C", "C", "C", "C", "C", "C", "C", "C", "C", "C", "C", "C", "C", "C", "C", "O", "O", "O", "O", "O", "O", "O", "Ca", "Ca", "Ca", "Ca", "Ca", "Ca", "Ca", "Ca", "Ca", "Ca", "Ca", "Ca"], "cartesian_positions_angstrom": [[-4.114, 3.629, -13.388], [-0.969, 4.836, -13.405], [-1.71, 0.988, -13.395], [-0.014, 0.022, -12.012], [-2.556, 4.361, -11.96], [-3.756, 2.113, -11.948], [-1.232, 2.283, -11.893], [-2.556, -0.07, -11.882], [-3.871, -2.139, -11.854], [-4.932, -0.043, -11.833], [-5.044, -4.348, -10.643], [-3.775, 2.162, -10.608], [-2.531, 4.364, -10.606], [-2.529, -0.015, -10.57], [-1.261, 2.211, -10.575], [-3.805, -2.167, -10.55], [-5.019, 0.0, -10.534], [-1.267, 5.093, -10.043], [-1.252, 0.73, -10.039], [-5.039, 2.894, -10.041], [-2.524, 2.91, -10.03], [-2.518, -1.46, -10.003], [-3.768, 0.727, -9.99], [-5.038, -1.456, -9.964], [-1.264, 5.093, -8.497], [-5.04, 2.9, -8.498], [-1.256, 0.726, -8.497], [-2.524, 2.909, -8.494], [-2.517, -1.458, -8.482], [-3.773, 0.729, -8.478], [-5.04, -1.455, -8.465], [-1.257, -0.727, -7.969], [-5.037, 1.453, -7.97], [-2.514, 1.454, -7.969], [-3.78, 3.63, -7.969], [-1.264, 3.637, -7.967], [-5.035, -2.913, -7.965], [-3.774, -0.727, -7.957], [-5.038, 1.453, -6.428], [-1.263, 3.637, -6.427], [-2.515, 1.455, -6.427], [-1.259, -0.726, -6.428], [-3.78, 3.632, -6.427], [-5.036, -2.911, -6.426], [-3.776, -0.727, -6.422], [-5.037, 0.0, -5.91], [-1.258, 2.181, -5.912], [-3.777, 2.179, -5.913], [-2.516, 0.0, -5.91], [-0.0, -0.002, -5.91], [-2.52, 4.361, -5.912], [-3.777, -2.183, -5.91], [-1.258, 2.181, -4.37], [-5.036, -0.0, -4.369], [-2.518, 0.001, -4.369], [-6.294, 2.18, -4.369], [-3.777, 2.18, -4.37], [-2.519, 4.361, -4.37], [-3.777, -2.181, -4.369], [-5.035, -1.454, -3.854], [-1.259, 5.087, -3.854], [-3.777, 0.726, -3.854], [-5.035, 2.906, -3.854], [-1.258, 0.727, -3.855], [-2.518, 2.906, -3.856], [-2.518, -1.454, -3.854], [-5.036, -1.454, -2.313], [-1.259, 5.088, -2.313], [-3.777, 0.727, -2.313], [-5.036, 2.907, -2.313], [-1.259, 0.727, -2.313], [-2.518, 2.907, -2.313], [-2.518, -1.454, -2.313], [-3.777, -0.727, -1.799], [-5.036, 1.454, -1.799], [-2.518, 1.454, -1.799], [-3.777, 3.634, -1.799], [-5.036, -2.907, -1.799], [-1.259, 3.634, -1.799], [-1.259, -0.727, -1.799], [-3.777, -0.727, -0.257], [-5.036, 1.454, -0.257], [-2.518, 1.454, -0.257], [-3.777, 3.634, -0.257], [-5.036, -2.907, -0.257], [-1.259, 3.634, -0.257], [-1.259, -0.727, -0.257], [-2.518, 0.0, 0.257], [-3.777, 2.18, 0.257], [-1.259, 2.18, 0.257], [-2.518, 4.361, 0.257], [-3.777, -2.18, 0.257], [-5.036, 0.0, 0.257], [-1.259, 6.541, 0.257], [-2.518, 0.0, 1.799], [-3.777, 2.18, 1.799], [-1.259, 2.18, 1.799], [-2.518, 4.361, 1.799], [-3.777, -2.18, 1.799], [-5.036, 0.0, 1.799], [-1.259, 6.541, 1.799], [-1.259, 0.727, 2.313], [-2.518, 2.907, 2.313], [-5.036, -1.454, 2.313], [-1.259, 5.088, 2.313], [-2.518, -1.454, 2.313], [-3.777, 0.727, 2.313], [-5.036, 2.907, 2.313], [-1.258, 0.727, 3.854], [-2.516, 2.908, 3.854], [-5.034, -1.454, 3.855], [-1.257, 5.088, 3.854], [-2.516, -1.453, 3.854], [-3.775, 0.728, 3.855], [-5.034, 2.908, 3.855], [-2.516, 1.455, 4.369], [-1.256, 3.635, 4.369], [-1.256, -0.727, 4.368], [-3.774, -0.727, 4.369], [-5.034, -2.908, 4.37], [-5.033, 1.454, 4.37], [-3.774, 3.636, 4.37], [-1.255, 3.634, 5.91], [-2.514, 1.456, 5.91], [-1.254, -0.727, 5.909], [-5.031, 1.454, 5.912], [-3.773, 3.635, 5.912], [-3.774, -0.727, 5.91], [-5.033, -2.908, 5.912], [-2.513, 0.002, 6.423], [-3.776, -2.182, 6.426], [-1.255, 2.182, 6.427], [-6.289, 2.178, 6.428], [-2.51, 4.36, 6.426], [-3.771, 2.184, 6.427], [-5.031, -0.001, 6.428], [-2.511, 0.004, 7.958], [-3.776, -2.181, 7.966], [-2.508, 4.36, 7.965], [-1.253, 2.183, 7.969], [-3.771, 2.186, 7.967], [-6.288, 2.178, 7.97], [-5.031, -0.001, 7.97], [-2.511, -1.455, 8.465], [-3.77, 0.735, 8.477], [-1.248, 0.727, 8.483], [-5.033, 2.906, 8.495], [-1.246, 5.083, 8.498], [-2.509, 2.91, 8.496], [-5.035, -1.454, 8.498], [-2.511, -1.45, 9.964], [-3.767, 0.739, 9.99], [-1.246, 0.727, 10.004], [-5.034, 2.907, 10.029], [-1.242, 5.082, 10.041], [-2.509, 2.916, 10.038], [-5.035, -1.455, 10.043], [-3.748, -0.712, 10.535], [-1.264, -0.747, 10.551], [-3.786, 3.648, 10.572], [-2.491, 1.434, 10.571], [-5.028, -2.912, 10.606], [-5.001, 1.452, 10.611], [-1.255, 3.632, 10.641], [-3.677, -0.647, 11.834], [-1.326, -0.785, 11.856], [-2.465, 1.386, 11.885], [-3.841, 3.72, 11.89], [-4.954, 1.45, 11.955], [-5.04, -2.928, 11.958], [-1.279, 3.628, 12.008], [-2.972, 2.65, 13.395], [-4.676, -1.301, 13.401], [-1.42, 6.274, 13.39], [-4.618, 1.105, 16.96], [-2.104, -1.81, 16.878], [-0.842, 1.833, 16.987], [-1.311, 4.029, 20.17], [-3.793, -3.226, 20.185], [-2.57, 0.396, 20.192], [-3.02, 2.584, 23.441], [-0.496, -0.334, 23.356], [-4.291, -1.068, 23.477]]}}, {"contact_face": "(111)", "contact_strains_percent": [-2.3, -2.3], "area_angstrom2": 38.4, "formula": "C154Ca15O14", "electron_barrier_eV": 4.19, "hole_barrier_eV": 1.11, "interface_energy_J_per_m2": -5.13, "k_mesh": [6, 6, 1], "largest_force_eV_per_angstrom": 0.191, "relaxation_settled": true, "thickest_mixed_layer_angstrom": 0.0, "contact_atoms": 15, "contact_atoms_over_3.6_angstrom_from_the_semiconductors": 9, "structure_from_the_learned_potential": {"lattice_angstrom": [[-1.259, 6.541, 0.0], [-5.035, -4.361, 0.0], [-0.824, -3.333, 40.266]], "species": ["Ca", "Ca", "Ca", "O", "O", "O", "O", "O", "O", "O", "C", "C", "C", "C", "C", "C", "C", "C", "C", "C", "C", "C", "C", "C", "C", "C", "C", "C", "C", "C", "C", "C", "C", "C", "C", "C", "C", "C", "C", "C", "C", "C", "C", "C", "C", "C", "C", "C", "C", "C", "C", "C", "C", "C", "C", "C", "C", "C", "C", "C", "C", "C", "C", "C", "C", "C", "C", "C", "C", "C", "C", "C", "C", "C", "C", "C", "C", "C", "C", "C", "C", "C", "C", "C", "C", "C", "C", "C", "C", "C", "C", "C", "C", "C", "C", "C", "C", "C", "C", "C", "C", "C", "C", "C", "C", "C", "C", "C", "C", "C", "C", "C", "C", "C", "C", "C", "C", "C", "C", "C", "C", "C", "C", "C", "C", "C", "C", "C", "C", "C", "C", "C", "C", "C", "C", "C", "C", "C", "C", "C", "C", "C", "C", "C", "C", "C", "C", "C", "C", "C", "C", "C", "C", "C", "C", "C", "C", "C", "C", "C", "C", "C", "C", "C", "O", "O", "O", "O", "O", "O", "O", "Ca", "Ca", "Ca", "Ca", "Ca", "Ca", "Ca", "Ca", "Ca", "Ca", "Ca", "Ca"], "cartesian_positions_angstrom": [[-4.749, -1.758, -13.347], [-2.854, 1.431, -13.34], [-1.626, 5.323, -13.331], [-5.042, 0.006, -12.017], [-1.308, 2.18, -11.948], [-2.48, -0.078, -11.932], [-5.014, -4.221, -11.881], [-2.559, 4.283, -11.869], [-3.887, 2.216, -11.838], [-3.639, -2.221, -11.808], [-5.036, 0.004, -10.628], [-1.271, 2.181, -10.581], [-2.505, -0.023, -10.58], [-5.032, -4.324, -10.547], [-2.521, 4.341, -10.544], [-3.803, 2.186, -10.521], [-3.748, -2.185, -10.5], [-5.043, -1.447, -10.04], [-3.781, 0.714, -10.035], [-1.251, 5.093, -10.039], [-1.263, 0.732, -10.014], [-2.52, 2.9, -9.992], [-2.506, -1.455, -9.971], [-5.039, 2.911, -9.948], [-3.781, 0.717, -8.492], [-1.255, 5.087, -8.495], [-5.042, -1.448, -8.494], [-1.262, 0.729, -8.483], [-2.518, 2.902, -8.473], [-2.511, -1.452, -8.462], [-5.038, 2.907, -8.452], [-1.259, 3.635, -7.965], [-1.254, -0.726, -7.962], [-5.04, -2.902, -7.959], [-3.78, -0.728, -7.964], [-5.038, 1.447, -7.959], [-2.521, 1.448, -7.964], [-3.774, 3.633, -7.947], [-1.26, 3.636, -6.422], [-1.255, -0.726, -6.422], [-5.042, -2.905, -6.42], [-3.78, -0.728, -6.422], [-5.036, 1.449, -6.42], [-3.776, 3.634, -6.415], [-2.522, 1.45, -6.421], [-2.518, -0.003, -5.909], [-2.517, 4.362, -5.903], [-6.295, 2.18, -5.907], [-3.778, 2.178, -5.904], [-1.263, 2.181, -5.906], [-5.036, -0.002, -5.903], [-3.78, -2.18, -5.906], [-3.776, 2.181, -4.367], [-2.518, -0.001, -4.37], [-6.292, 2.18, -4.368], [-1.259, 2.18, -4.368], [-2.515, 4.36, -4.366], [-3.777, -2.18, -4.368], [-5.035, -0.001, -4.366], [-5.035, -1.454, -3.853], [-1.257, 5.087, -3.852], [-3.776, 0.727, -3.853], [-5.035, 2.907, -3.853], [-1.258, 0.725, -3.854], [-2.516, 2.906, -3.852], [-2.517, -1.455, -3.854], [-5.036, -1.454, -2.313], [-1.259, 5.088, -2.313], [-3.777, 0.727, -2.313], [-5.036, 2.907, -2.313], [-1.259, 0.727, -2.313], [-2.518, 2.907, -2.313], [-2.518, -1.454, -2.313], [-3.777, -0.727, -1.799], [-5.036, 1.454, -1.799], [-2.518, 1.454, -1.799], [-3.777, 3.634, -1.799], [-5.036, -2.907, -1.799], [-1.259, 3.634, -1.799], [-1.259, -0.727, -1.799], [-3.777, -0.727, -0.257], [-5.036, 1.454, -0.257], [-2.518, 1.454, -0.257], [-3.777, 3.634, -0.257], [-5.036, -2.907, -0.257], [-1.259, 3.634, -0.257], [-1.259, -0.727, -0.257], [-2.518, 0.0, 0.257], [-3.777, 2.18, 0.257], [-1.259, 2.18, 0.257], [-2.518, 4.361, 0.257], [-3.777, -2.18, 0.257], [-5.036, 0.0, 0.257], [-1.259, 6.541, 0.257], [-2.518, 0.0, 1.799], [-3.777, 2.18, 1.799], [-1.259, 2.18, 1.799], [-2.518, 4.361, 1.799], [-3.777, -2.18, 1.799], [-5.036, 0.0, 1.799], [-1.259, 6.541, 1.799], [-1.259, 0.727, 2.313], [-2.518, 2.907, 2.313], [-5.036, -1.454, 2.313], [-1.259, 5.088, 2.313], [-2.518, -1.454, 2.313], [-3.777, 0.727, 2.313], [-5.036, 2.907, 2.313], [-1.259, 0.726, 3.855], [-2.517, 2.908, 3.852], [-5.036, -1.453, 3.852], [-1.259, 5.088, 3.852], [-2.517, -1.453, 3.853], [-3.777, 0.727, 3.854], [-5.036, 2.908, 3.855], [-1.26, 3.634, 4.365], [-1.257, -0.728, 4.367], [-2.518, 1.455, 4.367], [-3.778, -0.728, 4.366], [-5.036, 1.453, 4.368], [-3.775, 3.635, 4.367], [-5.037, -2.906, 4.368], [-1.26, 3.634, 5.901], [-1.257, -0.727, 5.903], [-3.779, -0.728, 5.903], [-2.519, 1.455, 5.904], [-3.777, 3.636, 5.905], [-5.035, 1.454, 5.906], [-5.036, -2.908, 5.908], [-2.517, -0.002, 6.412], [-5.039, -0.002, 6.417], [-3.776, 2.186, 6.418], [-6.291, 2.177, 6.419], [-2.516, 4.361, 6.42], [-1.261, 2.182, 6.418], [-3.78, -2.18, 6.42], [-2.517, -0.003, 7.944], [-5.04, -0.001, 7.957], [-3.775, 2.187, 7.957], [-6.289, 2.175, 7.959], [-3.781, -2.181, 7.961], [-1.261, 2.183, 7.961], [-2.515, 4.361, 7.964], [-3.778, 0.73, 8.448], [-1.252, 0.72, 8.459], [-2.521, -1.457, 8.471], [-5.035, 2.911, 8.48], [-1.255, 5.082, 8.491], [-2.517, 2.915, 8.49], [-5.044, -1.455, 8.487], [-3.775, 0.731, 9.947], [-1.254, 0.716, 9.97], [-2.524, -1.455, 9.991], [-5.032, 2.913, 10.012], [-5.047, -1.456, 10.032], [-2.516, 2.916, 10.037], [-1.25, 5.084, 10.035], [-2.508, 1.425, 10.495], [-3.785, -0.702, 10.516], [-1.278, -0.734, 10.54], [-5.002, 1.469, 10.541], [-3.783, 3.645, 10.577], [-5.048, -2.929, 10.575], [-1.255, 3.637, 10.619], [-2.477, 1.309, 11.804], [-3.802, -0.613, 11.834], [-1.348, -0.731, 11.866], [-4.898, 1.502, 11.876], [-5.086, -2.982, 11.929], [-3.803, 3.677, 11.945], [-1.253, 3.64, 12.013], [-1.236, 5.526, 13.322], [-3.966, -1.901, 13.332], [-2.637, 2.509, 13.335], [-4.264, 0.563, 16.879], [-0.507, 1.312, 16.929], [-3.006, 4.202, 16.982], [-1.321, 5.653, 20.158], [-2.602, 2.019, 20.144], [-3.876, -1.618, 20.148], [-2.188, -0.169, 23.307], [-4.704, 2.744, 23.36], [-0.94, 3.455, 23.426]]}, "structure_relaxed_in_r2scan": {"lattice_angstrom": [[-1.259, 6.541, 0.0], [-5.035, -4.361, 0.0], [-0.8, -3.294, 40.344]], "species": ["Ca", "Ca", "Ca", "O", "O", "O", "O", "O", "O", "O", "C", "C", "C", "C", "C", "C", "C", "C", "C", "C", "C", "C", "C", "C", "C", "C", "C", "C", "C", "C", "C", "C", "C", "C", "C", "C", "C", "C", "C", "C", "C", "C", "C", "C", "C", "C", "C", "C", "C", "C", "C", "C", "C", "C", "C", "C", "C", "C", "C", "C", "C", "C", "C", "C", "C", "C", "C", "C", "C", "C", "C", "C", "C", "C", "C", "C", "C", "C", "C", "C", "C", "C", "C", "C", "C", "C", "C", "C", "C", "C", "C", "C", "C", "C", "C", "C", "C", "C", "C", "C", "C", "C", "C", "C", "C", "C", "C", "C", "C", "C", "C", "C", "C", "C", "C", "C", "C", "C", "C", "C", "C", "C", "C", "C", "C", "C", "C", "C", "C", "C", "C", "C", "C", "C", "C", "C", "C", "C", "C", "C", "C", "C", "C", "C", "C", "C", "C", "C", "C", "C", "C", "C", "C", "C", "C", "C", "C", "C", "C", "C", "C", "C", "C", "C", "O", "O", "O", "O", "O", "O", "O", "Ca", "Ca", "Ca", "Ca", "Ca", "Ca", "Ca", "Ca", "Ca", "Ca", "Ca", "Ca"], "cartesian_positions_angstrom": [[-4.746, -1.734, -13.398], [-2.85, 1.439, -13.383], [-1.669, 5.33, -13.389], [-5.044, 0.018, -12.004], [-1.295, 2.176, -11.955], [-2.498, -0.07, -11.94], [-5.015, -4.255, -11.893], [-2.549, 4.29, -11.881], [-3.868, 2.224, -11.853], [-3.668, -2.217, -11.826], [-5.04, 0.009, -10.634], [-1.269, 2.182, -10.601], [-2.515, -0.017, -10.6], [-5.037, -4.33, -10.573], [-2.528, 4.346, -10.568], [-3.804, 2.195, -10.546], [-3.76, -2.179, -10.526], [-5.042, -1.449, -10.037], [-3.781, 0.715, -10.034], [-1.252, 5.091, -10.034], [-1.264, 0.732, -10.023], [-2.517, 2.9, -9.999], [-2.508, -1.453, -9.983], [-5.036, 2.907, -9.961], [-3.779, 0.72, -8.494], [-1.255, 5.088, -8.494], [-5.041, -1.449, -8.495], [-1.263, 0.729, -8.49], [-2.517, 2.902, -8.479], [-2.512, -1.451, -8.472], [-5.039, 2.906, -8.462], [-1.257, 3.635, -7.966], [-1.254, -0.724, -7.964], [-5.04, -2.904, -7.962], [-3.778, -0.728, -7.965], [-5.034, 1.449, -7.96], [-2.52, 1.449, -7.965], [-3.774, 3.634, -7.952], [-1.259, 3.635, -6.424], [-1.256, -0.725, -6.424], [-5.039, -2.905, -6.423], [-3.778, -0.727, -6.424], [-5.035, 1.45, -6.422], [-3.775, 3.634, -6.419], [-2.519, 1.451, -6.424], [-2.517, -0.001, -5.909], [-2.516, 4.362, -5.907], [-6.293, 2.181, -5.908], [-3.776, 2.179, -5.907], [-1.26, 2.181, -5.909], [-5.035, -0.001, -5.907], [-3.777, -2.18, -5.908], [-3.777, 2.18, -4.367], [-2.518, -0.0, -4.368], [-6.294, 2.181, -4.368], [-1.26, 2.18, -4.368], [-2.517, 4.362, -4.367], [-3.777, -2.18, -4.368], [-5.035, -0.001, -4.367], [-5.036, -1.454, -3.853], [-1.258, 5.088, -3.853], [-3.776, 0.726, -3.853], [-5.035, 2.907, -3.854], [-1.259, 0.727, -3.854], [-2.517, 2.907, -3.854], [-2.517, -1.454, -3.854], [-5.036, -1.454, -2.313], [-1.259, 5.088, -2.313], [-3.777, 0.727, -2.313], [-5.036, 2.907, -2.313], [-1.259, 0.727, -2.313], [-2.518, 2.907, -2.313], [-2.518, -1.454, -2.313], [-3.777, -0.727, -1.799], [-5.036, 1.454, -1.799], [-2.518, 1.454, -1.799], [-3.777, 3.634, -1.799], [-5.036, -2.907, -1.799], [-1.259, 3.634, -1.799], [-1.259, -0.727, -1.799], [-3.777, -0.727, -0.257], [-5.036, 1.454, -0.257], [-2.518, 1.454, -0.257], [-3.777, 3.634, -0.257], [-5.036, -2.907, -0.257], [-1.259, 3.634, -0.257], [-1.259, -0.727, -0.257], [-2.518, 0.0, 0.257], [-3.777, 2.18, 0.257], [-1.259, 2.18, 0.257], [-2.518, 4.361, 0.257], [-3.777, -2.18, 0.257], [-5.036, 0.0, 0.257], [-1.259, 6.541, 0.257], [-2.518, 0.0, 1.799], [-3.777, 2.18, 1.799], [-1.259, 2.18, 1.799], [-2.518, 4.361, 1.799], [-3.777, -2.18, 1.799], [-5.036, 0.0, 1.799], [-1.259, 6.541, 1.799], [-1.259, 0.727, 2.313], [-2.518, 2.907, 2.313], [-5.036, -1.454, 2.313], [-1.259, 5.088, 2.313], [-2.518, -1.454, 2.313], [-3.777, 0.727, 2.313], [-5.036, 2.907, 2.313], [-1.259, 0.727, 3.854], [-2.519, 2.907, 3.853], [-5.036, -1.454, 3.853], [-1.259, 5.087, 3.853], [-2.518, -1.454, 3.853], [-3.777, 0.727, 3.853], [-5.036, 2.907, 3.854], [-1.259, 3.633, 4.367], [-1.258, -0.727, 4.367], [-2.518, 1.454, 4.367], [-3.777, -0.728, 4.367], [-5.034, 1.453, 4.368], [-3.777, 3.635, 4.368], [-5.036, -2.908, 4.368], [-1.26, 3.633, 5.906], [-1.258, -0.728, 5.907], [-3.778, -0.728, 5.907], [-2.518, 1.454, 5.907], [-3.778, 3.635, 5.908], [-5.035, 1.453, 5.908], [-5.036, -2.908, 5.909], [-2.517, -0.002, 6.418], [-5.038, -0.003, 6.421], [-3.776, 2.184, 6.422], [-6.291, 2.178, 6.423], [-2.516, 4.36, 6.424], [-1.26, 2.181, 6.423], [-3.779, -2.18, 6.424], [-2.517, -0.002, 7.952], [-5.04, -0.003, 7.96], [-3.776, 2.186, 7.961], [-6.29, 2.178, 7.963], [-3.781, -2.18, 7.964], [-1.261, 2.181, 7.963], [-2.517, 4.36, 7.966], [-3.778, 0.728, 8.461], [-1.253, 0.722, 8.471], [-2.52, -1.457, 8.478], [-5.034, 2.912, 8.488], [-1.255, 5.084, 8.494], [-2.515, 2.912, 8.494], [-5.042, -1.456, 8.494], [-3.779, 0.728, 9.961], [-1.253, 0.721, 9.981], [-2.524, -1.456, 9.997], [-5.033, 2.914, 10.019], [-5.048, -1.457, 10.034], [-2.515, 2.912, 10.036], [-1.252, 5.083, 10.035], [-2.506, 1.424, 10.526], [-3.775, -0.707, 10.546], [-1.271, -0.737, 10.564], [-5.004, 1.463, 10.57], [-3.776, 3.639, 10.596], [-5.044, -2.929, 10.598], [-1.252, 3.634, 10.635], [-2.489, 1.332, 11.827], [-3.782, -0.624, 11.853], [-1.329, -0.732, 11.88], [-4.924, 1.495, 11.893], [-5.07, -2.965, 11.938], [-3.786, 3.668, 11.947], [-1.251, 3.646, 12.004], [-1.242, 5.558, 13.388], [-3.957, -1.9, 13.381], [-2.614, 2.514, 13.392], [-4.344, 0.596, 16.876], [-0.55, 1.35, 16.912], [-3.078, 4.245, 16.973], [-1.322, 5.662, 20.154], [-2.616, 2.018, 20.165], [-3.846, -1.628, 20.152], [-2.101, -0.177, 23.331], [-4.632, 2.745, 23.412], [-0.902, 3.389, 23.455]]}}], "run_times": ["structure search with the learned potential PET-MAD, 3 runs (183 to 236 atoms): 1,018 to 2,305 s each on 16 vCPUs (AMD EPYC).", "r²SCAN relaxation in our DFT code, 3 runs (183 to 236 atoms): 99 to 165 s each on 16 vCPUs (AMD EPYC).", "r²SCAN single point in our DFT code, 3 runs (183 to 236 atoms): 448 to 1,322 s each on 16 vCPUs (AMD EPYC, Intel Xeon)."]}